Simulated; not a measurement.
{"reaction": "V(OMe)4 → VH(OMe)3 + HCHO", "what": "β-Hydride elimination from OMe in tetramethoxovanadium, in the gas", "ligands": {"OMe": "methoxo"}, "about": "Each species is calculated as one uncharged molecule in vacuum, in its lowest form found, whatever its form in a real solid, liquid or vapour. Molecules are chosen to fill series, and some have never been made.", "series": ["β-Hydride elimination from OMe in M(OMe)4, in the gas", "β-Hydride elimination from X in VX4, in the gas"], "method": {"program": "The DFT code, in Gaussian basis sets, with all electrons and scalar relativity (X2C).", "structures": "Shapes, conformers and spins were searched with the learned potential OrbMol-v2. The lowest few of each spin were then relaxed in PBE0-D3(BJ), which also gave the harmonic vibrations. That used x2c-TZVPPall on C and H, and the energies' basis on other atoms.", "energies": "Single points on those structures, each with a search for lower electronic states, in x2c-TZVPPall (quadruple zeta from K on) with added diffuse functions, and with no counterpoise correction. Open shells are unrestricted, and so is a singlet where that lowers it. Each species has the spin that is lowest in ωB97M-V, which is the main method. ωB97M(2) is a double hybrid. Its second-order term can fail badly for a partly filled d shell, above all in the first row.", "CCSD(T)": "On restricted Hartree–Fock orbitals, in x2c-TZVPPall, plus MP2's change on going to x2c-QZVPPall with added diffuse functions. Hf to Hg instead have cc-pwCVTZ-PP and cc-pwCVQZ-PP, with core potentials. The valence is correlated, with any shells just under it, and the rest is frozen. It isn't extrapolated to a complete basis.", "thermal_terms": "An ideal gas at 1 bar, of rigid rotors with PBE0-D3(BJ)'s unscaled harmonic vibrations. The entropy of modes under about 100 cm⁻¹ is damped by Grimme's formula. Only one conformer counts, so entropies and free energies of floppy molecules are rough. All the methods share these terms, and the spin–orbit shift.", "charges_and_bond_orders": "Intrinsic charges and spin populations come from the DFT code's own form of intrinsic atomic orbitals, and bond orders are Wiberg–Mayer indices in similar orbitals.", "spin_orbit_coupling": "Only degenerate radicals' first-order lowering is counted, from their PBE0 orbitals, or for a free atom from the DFT code's built-in PBE atom."}, "check_against_measurements": "This kind of step is unchecked, as the check had no such case. On 16 measured enthalpies of reductive elimination (of H2, CH4, SiH4 or a halogen, mostly from groups 13 and 14), ωB97M-V is off by a mean of 11 kJ/mol (3.7%), and passes the marks that were set beforehand.", "check_of_the_search": "Of 139 random reactions that were searched again, with 2.5 times the effort and other random starts, 0 of 263 species and 2 of 32 saddles came out over 4 kJ/mol lower. The largest fall in a barrier was 41 kJ/mol (13%). The reaction enthalpies moved by a mean of 0.1 kJ/mol (0.04%). That leaves out 1 whose repeat hadn't ended.", "products_less_reactants": {"enthalpy_at_298_K_kJ_per_mol": {"ωB97M-V": 215.2, "PBE0-D3(BJ)": 231.1, "r²SCAN-D4": 240.0, "ωB97M(2)": 222.5, "CCSD(T)": 221.6}, "agreement": "The 5 values agree on its sign. They span 25 kJ/mol, or 12% of ωB97M-V's.", "its_parts_kJ_per_mol": {"ωB97M-V electronic energy": 235.5, "spin–orbit shift": 0.0, "PBE0-D3(BJ) zero-point energy": -22.5, "heating to 298 K": 2.1}, "PBE0-D3(BJ)_entropy_at_298_K_J_per_mol_K": 173, "ωB97M-V_Gibbs_energy_at_1_bar_kJ_per_mol": {"298 K": 163, "500 K": 126, "700 K": 90}, "D3(BJ)_dispersion's_part_of_PBE0's_value_kJ_per_mol": 9.0}, "barrier": {"path": "One step, in the reactant's spin, in which a hydrogen moves from the ligand's β carbon to the centre, through a four-membered ring. No other mechanism was searched, and one may be faster.", "search": "It's the lowest found in 40 tries with the learned potential OrbMol-v2, refined in PBE0-D3(BJ). It was followed downhill to both sides in PBE0-D3(BJ) too. ", "check_against_measurements": "This reaction counts as unchecked, as the check had too few cases like it. A check on 9 measured activation energies (of β-hydride elimination from alkyls of B, Al and Ga, and of the decay of SiH4, Si2H6 and GeH4) missed its marks, as only 5 gave a saddle in PBE0. With ωB97M-V added for such saddles, 9 of the same cases give one, and ωB97M-V is off by a mean of 10 kJ/mol (6.3%), and most on Si2H6, whose saddle lies under its products. Its changes between like molecules are 83% off, and too few are clear for a verdict.", "notes": ["In enthalpy the saddle lies below the separate products, so parting those takes more than this barrier."], "from_the_separate_reactants_to_the_saddle_without_tunnelling": {"enthalpy_at_298_K_kJ_per_mol": {"ωB97M-V": 214.5, "PBE0-D3(BJ)": 226.0, "r²SCAN-D4": 223.4, "ωB97M(2)": 217.8, "CCSD(T)": 217.7}, "agreement": "The 5 values agree on its sign. They span 12 kJ/mol, or 5% of ωB97M-V's.", "its_parts_kJ_per_mol": {"ωB97M-V electronic energy": 231.4, "spin–orbit shift": 0.0, "PBE0-D3(BJ) zero-point energy": -15.3, "heating to 298 K": -1.6}, "PBE0-D3(BJ)_entropy_at_298_K_J_per_mol_K": -3, "ωB97M-V_Gibbs_energy_at_1_bar_kJ_per_mol": {"298 K": 215, "500 K": 214, "700 K": 211}, "D3(BJ)_dispersion's_part_of_PBE0's_value_kJ_per_mol": -3.3}, "saddle_in_PBE0-D3(BJ)": {"imaginary_wavenumber_cm⁻¹": 97, "breaking": [{"bond": "C–H", "length_Å": 2.101, "order": 0.12}, {"bond": "V–O", "length_Å": 2.595, "order": 0.11}], "forming": [{"bond": "V–H", "length_Å": 1.661, "order": 0.7}], "moving_hydrogen's_intrinsic_charge_e": -0.27, "centre's_intrinsic_charge_e": 1.37, "atoms_Å": "V 0.000 0.000 0.000; C 0.715 -1.814 -2.144; O 0.064 -0.695 -1.609; H 0.000 -2.415 -2.711; H 1.161 -2.430 -1.357; H 1.507 -1.489 -2.824; C -0.564 -2.477 1.184; O 0.356 -1.438 0.985; H -1.412 -2.137 1.790; H -0.068 -3.296 1.713; H -0.954 -2.870 0.237; C -2.514 1.453 0.565; O -1.326 0.768 0.843; H -3.334 0.743 0.418; H -2.760 2.093 1.416; H -2.406 2.071 -0.329; C 0.963 2.379 -1.024; O -0.185 2.193 -1.375; H 1.422 0.806 0.292; H 1.817 2.009 -1.614; H 1.212 3.022 -0.163"}}, "rates": {"method": "Transition-state theory for this one path, with no tunnelling or recrossing. It's capped where the step or its reverse would outrun the collisions of hard spheres 5 Å across. It's the forward rate alone, in the high-pressure limit, so a small molecule at a reactor's pressure can be far slower, and a surface far faster. The rates aren't checked against measurements, and an error of 10 kJ/mol changes one 8-fold at 300 °C. The methods share their entropies, whose error can be tenfold too, and isn't in the spread.", "200 °C": {"log10_of_the_rate_per_s": {"ωB97M-V": -10.6, "PBE0-D3(BJ)": -11.9, "r²SCAN-D4": -11.6, "ωB97M(2)": -11.0, "CCSD(T)": -11.0}, "spread_across_methods_in_powers_of_ten": 1.3, "in_ωB97M-V": {"set_by": "the saddle", "ΔH_kJ_per_mol": 214, "log10_of_the_prefactor_of_exp(−ΔH/RT)_per_s": 13.1}}, "300 °C": {"log10_of_the_rate_per_s": {"ωB97M-V": -6.3, "PBE0-D3(BJ)": -7.4, "r²SCAN-D4": -7.1, "ωB97M(2)": -6.6, "CCSD(T)": -6.6}, "spread_across_methods_in_powers_of_ten": 1.0, "in_ωB97M-V": {"set_by": "the saddle", "ΔH_kJ_per_mol": 214, "log10_of_the_prefactor_of_exp(−ΔH/RT)_per_s": 13.2}}, "400 °C": {"log10_of_the_rate_per_s": {"ωB97M-V": -3.3, "PBE0-D3(BJ)": -4.2, "r²SCAN-D4": -4.0, "ωB97M(2)": -3.5, "CCSD(T)": -3.5}, "spread_across_methods_in_powers_of_ten": 0.9, "in_ωB97M-V": {"set_by": "the saddle", "ΔH_kJ_per_mol": 214, "log10_of_the_prefactor_of_exp(−ΔH/RT)_per_s": 13.3}}}, "species": [{"species": "V(OMe)4", "name": "tetramethoxovanadium", "formula": "C4H12O4V", "spin": "doublet", "⟨S²⟩_in_ωB97M-V": 0.757, "starts_relaxed": {"by the learned potential": 32, "by DFT, until clearly higher": 3}, "in_PBE0-D3(BJ)": {"bonds_to_the_centre": [{"ligand": "OMe", "count": 4, "distances_Å": {"V–O": 1.772}, "bond_order": 0.93, "relaxed_force_constant_N_per_m": 389, "ligand's_intrinsic_charge_e": -0.38}], "angles_degrees": {"O–V–O": [107, 111]}, "centre's_charge_e": {"intrinsic": 1.5, "Bader": 2.15}, "centre's_intrinsic_spin_population": 1.03, "dipole_moment_D": 0.01, "highest_filled_level_eV": -6.24, "orbital_gap_eV": 4.58, "zero_point_energy_kJ_per_mol": 438.6, "entropy_at_298_K_J_per_mol_K": 509, "strongest_harmonic_infrared_bands_[cm⁻¹,km/mol]": [[663, 424], [705, 172], [1109, 627], [1118, 354], [3009, 295]], "atoms_Å": "V 0.000 0.000 0.000; C 0.335 -1.273 -2.525; O 0.438 -0.133 -1.712; H -0.707 -1.454 -2.808; H 0.719 -2.164 -2.017; H 0.918 -1.113 -3.435; C 0.254 -1.783 2.204; O 0.635 -1.378 0.916; H -0.835 -1.796 2.315; H 0.674 -1.113 2.962; H 0.634 -2.791 2.386; C -2.605 1.121 -0.246; O -1.769 0.044 0.088; H -3.599 0.940 0.169; H -2.224 2.065 0.158; H -2.695 1.218 -1.333; C 2.011 1.935 0.559; O 0.696 1.468 0.709; H 2.706 1.339 1.159; H 2.332 1.899 -0.488; H 2.060 2.972 0.902"}}, {"species": "VH(OMe)3", "name": "hydridotrimethoxovanadium", "formula": "C3H10O3V", "spin": "doublet", "⟨S²⟩_in_ωB97M-V": 0.758, "starts_relaxed": {"by the learned potential": 32, "by DFT, until clearly higher": 2}, "in_PBE0-D3(BJ)": {"bonds_to_the_centre": [{"ligand": "H", "count": 1, "distances_Å": {"V–H": 1.628}, "bond_order": 0.84, "relaxed_force_constant_N_per_m": 189, "ligand's_intrinsic_charge_e": -0.28}, {"ligand": "OMe", "count": 1, "distances_Å": {"V–O": 1.776}, "bond_order": 0.92, "relaxed_force_constant_N_per_m": 385, "ligand's_intrinsic_charge_e": -0.39}, {"ligand": "OMe", "count": 2, "distances_Å": {"V–O": 1.744}, "bond_order": 1.0, "relaxed_force_constant_N_per_m": 415, "ligand's_intrinsic_charge_e": -0.33}], "angles_degrees": {"H–V–O": [101, 105, 106], "O–V–O": [108, 111, 125]}, "centre's_charge_e": {"intrinsic": 1.34, "Bader": 2.0}, "centre's_intrinsic_spin_population": 1.07, "dipole_moment_D": 1.11, "highest_filled_level_eV": -6.33, "orbital_gap_eV": 4.55, "zero_point_energy_kJ_per_mol": 346.0, "entropy_at_298_K_J_per_mol_K": 464, "strongest_harmonic_infrared_bands_[cm⁻¹,km/mol]": [[662, 197], [1120, 316], [1138, 377], [1187, 201], [1834, 205]], "atoms_Å": "V 0.000 0.000 0.000; H -0.874 -1.356 -0.219; C 1.271 -1.410 2.178; O 0.817 -0.237 1.559; H 0.991 -2.310 1.622; H 2.361 -1.382 2.269; H 0.844 -1.483 3.183; C -2.142 1.492 1.296; O -1.273 1.167 0.245; H -2.320 2.570 1.293; H -1.716 1.205 2.261; H -3.098 0.979 1.163; C 1.785 0.843 -2.256; O 1.149 0.038 -1.312; H 2.807 1.062 -1.934; H 1.827 0.314 -3.212; H 1.251 1.787 -2.404"}}, {"species": "HCHO", "name": "formaldehyde", "formula": "CH2O", "smiles": "C=O", "spin": "singlet"}], "run_times": ["search over shapes, conformers and spins, with the learned potential OrbMol-v2, 3 runs (4 to 21 atoms): 12 to 253 s each on 4 vCPUs (AMD EPYC, Intel Xeon).", "PBE0-D3(BJ) relaxations and vibrations, in the DFT code, 2 runs (17 to 21 atoms): 651 to 1,266 s each on 8 vCPUs (AMD EPYC).", "single points in four functionals, with PBE0's charges and bond orders, in the DFT code, 3 runs (17 to 21 atoms): 174 to 364 s each on 8 vCPUs (AMD EPYC).", "PBE0-D3(BJ) relaxations and vibrations, in the DFT code (4 atoms): 8 s on 4 vCPUs (AMD EPYC).", "single points in four functionals, with PBE0's charges and bond orders, in the DFT code (4 atoms): 11 s on 4 vCPUs (AMD EPYC).", "CCSD(T) in a triple-zeta basis, and MP2 in a quadruple-zeta one, in the DFT code, 2 runs (21 atoms): 66 to 80 s each on one H200.", "CCSD(T) in a triple-zeta basis, and MP2 in a quadruple-zeta one, in the DFT code, in which at least one calculation stopped for want of memory (17 atoms): 296 s on 16 vCPUs (AMD EPYC).", "CCSD(T) in a triple-zeta basis, and MP2 in a quadruple-zeta one, in the DFT code (17 atoms): 1,302 s on 32 vCPUs (AMD EPYC).", "CCSD(T) in a triple-zeta basis, and MP2 in a quadruple-zeta one, in the DFT code (4 atoms): 4 s on 4 vCPUs (AMD EPYC).", "search for the saddle point, with the learned potential OrbMol-v2 (21 atoms): 524 s on 4 vCPUs (AMD EPYC).", "PBE0-D3(BJ) saddle search and vibrations, in the DFT code (21 atoms): 1,044 s on 8 vCPUs (AMD EPYC)."]}